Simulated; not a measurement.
{"formula": "Rb2UBr4F2", "space_group": "C2/m", "property": "refractive index and optical absorption", "method": {"name": "r²SCAN+U by independent particles, moved to HSE06's gap, without excitons, local fields, phonons or spin–orbit coupling", "program": "dft", "known_error": "We have no test on magnets, and in our tests on 54 other crystals with direct gaps over 1.2 eV, it missed the refractive index measured below the gap by 3% on average."}, "notes": ["In a magnet one shift for all transitions is crude, and those within an ion's own shell, which colour many such crystals, are missing. With uranium, spin–orbit coupling could lower the edge by anything from almost nothing to about 1.2 eV, and no value from this spectrum is corrected for that. If p, d or f levels of uranium form a band edge, spin–orbit coupling mixes them, which can brighten a weak or forbidden transition, though not one that parity forbids, and can shrink the spread between polarisations. r²SCAN+U misplaces the f levels of uranium, so the transitions from or to them are unreliable.", "Spin–orbit coupling, which is left out, splits a partly filled f shell, and may change the gap and this spectrum markedly.", "The onsets share the error of HSE06's gap. We have no test on such magnets, and in our tests on four magnetic dioxides of actinides HSE06 missed the measured gap by 0.3 eV on average.", "Coordinates of k are in the reciprocal axes of the conventional cell.", "The remaining notes are on the crystal's structure and ground state.", "The ground state's moments on uranium are the spins alone, without the orbital moments that spin–orbit coupling brings. The real moments on uranium, and their order, may be quite different, or they may vanish.", "In our tests on UO₂, CeO₂ and CeF₃, the gap in r²SCAN+U was about 1 to 3 eV too narrow (against the measured gaps in Chen and Kaltsoyannis, J. Phys. Chem. C 126, 11426, 2022; Lukens et al., Chemical Science, 2023; and Itoh et al., Journal of Luminescence, 2009).", "With spin–orbit coupling a gap in r²SCAN+U is usually too narrow, so it needn't be nearer the real one than the gap without.", "r²SCAN+U can choose the wrong magnetic order, or give one to a crystal that really has none."], "caution": "Some of these results are doubtful; see the notes after them.", "structure": {"cell": {"a": 12.112, "b": 8.076, "c": 5.878, "beta": 100.73}, "sites": [["Rb", "4i", 0.3315, 0, 0.6783], ["U", "2a", 0, 0, 0], ["Br", "8j", 0.1069, 0.2574, 0.7897], ["F", "4i", 0.1367, 0, 0.2723]], "relaxed_in": "r²SCAN+U (U = 1 eV on uranium)", "starting_structure": "a calculated one, made by putting other elements into a structure from the Materials Project or the Crystallography Open Database and relaxing it with the learned potential PET-OMat"}, "values": {"refractive_index_at_long_wavelengths": 1.69, "electronic_permittivity": 2.84, "refractive_index_at_589_nm": 1.71, "refractive_index_at_589_nm_by_polarisation": {"at 46° from c": 1.64, "at 36° from a": 1.74, "along b": 1.76}, "birefringence_at_long_wavelengths": 0.103, "birefringence_at_589_nm": 0.116, "abbe_number": 37, "onset_of_direct_absorption_at_1_per_μm_eV": 4.79, "onset_above_band_gap_eV": 1.37, "onset_of_direct_absorption_at_10_per_μm_eV": 5.35, "direct_absorption_at_589_nm_per_μm": 0, "efficiency_of_an_ideal_solar_cell_0.5_μm_thick_by_direct_absorption_percent": 0.1}, "ground_state": {"method": "r²SCAN+U", "program": "dft", "energy_above_hull_meV_per_atom": 28, "magnetic_order": "ferromagnetic", "kind_of_order_is_decided_in_this_method": false}, "notes_on_the_results": {"notes": ["Every transition is moved up by 1.36 eV, which makes the least direct gap 3.47 eV, as in HSE06. The band gap in HSE06 is 3.42 eV, and without phonons nothing is absorbed between the two.", "The transition across r²SCAN+U's least direct gap, at the zone-boundary point k = (0, 0, 0.5), is forbidden or nearly so: its Kane energy 2|p|²/m is under 0.01 eV. No transition at that point up to 3.0 eV higher has a mean Kane energy of 1 eV.", "Direct absorption that is under 1 per μm, but can still matter in a thick piece, begins at the least direct gap of 3.47 eV.", "Some polarisation reaches 1 per μm at 4.09 eV, but from 4.17 to 4.74 eV none does, and only at 5.17 eV do they all. The first polarisation lies along b and the last at 29° from c, 90° apart. In between, the strongest absorption falls back to 0.00 per μm, at 4.52 eV.", "Up to 10 eV, the mean ε₂, smoothed by 0.1 eV, has peaks of 0.90 at 5.5 eV, 1.4 at 6.5 eV, 2.3 at 7.5 eV and 5.0 at 9.7 eV.", "A weaker band lies below the main absorption, and the onset at 1 per μm may be either's.", "The remaining notes are on the crystal's structure and ground state.", "The magnetic order is undecided, since the lowest states are too close to rank with confidence.", "The gap depends on the order: in r²SCAN+U and on the same k-points, another state, with opposed spins and no net moment, has a gap that is 0.05 eV wider."]}, "run_times": {"this_property": ["HSE06 single point with band energies, 2 runs (9 atoms, 36 k-points, bands at 4 k-points, spin-polarised): 3.0 to 3.5 min each on 16 vCPUs (Intel Xeon).", "PBEsol+U single point, 2 runs (9 atoms, 9 k-points, spin-polarised): 7 to 11 s each on 4 vCPUs.", "PBEsol+U search for the lowest filling of the orbitals (9 atoms, 9 k-points, spin-polarised, light settings): 24 s on 4 vCPUs (Intel Xeon).", "r²SCAN+U single point with independent-particle optics, 2 runs (9 atoms, 144 k-points, spin-polarised): 52 s (1 k-point for the optics, 30 empty bands) and 8.2 min (62 empty bands, k·p interpolation between the k-points) on 16 vCPUs (Intel Xeon).", "Together these used 4.2 vCPU-hours."]}}